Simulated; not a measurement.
{"formula": "ScCu4In", "space_group": "F-43m", "property": "surface energy and work function", "of": {"face": "(1 0 0)", "termination": "half a plane of Sc, with 2 Cu at 0.88 Å beneath it as cut"}, "method": {"name": "r²SCAN on a slab", "program": "dft", "known_error": "In our r²SCAN tests, work functions were 0.2 eV too low on average and up to 0.7 (37 faces of 16 crystals), and five elements' mean surface energies within 21% of measurement; compounds' are untested."}, "notes": ["The surface stress is rough: in our test on one face of a metal, it went from 0.8 to 1.9 N/m with the mesh and the thickness.", "The cut leaves half of one plane on each side, and a face that ends in a whole plane can have very different values.", "The cut breaks 24.4 Sc–Cu (2.91 Å), 16.3 Cu–Cu (2.48 Å), 16.3 Cu–In (2.91 Å) and 8.1 Sc–In (3.04 Å) bonds per nm², for the two new faces together.", "The slab is bare and stoichiometric. A learned potential (PET-OMat) chose its cut and starting positions, from which r²SCAN relaxed it. A reconstruction may have been missed, and no other thickness was tried."], "structure": {"cell": {"a": 7.014}, "sites": [["Sc", "4a", 0, 0, 0], ["Cu", "16e", 0.6252, 0.6252, 0.6252], ["In", "4c", 0.25, 0.25, 0.25]], "relaxed_in": "r²SCAN", "starting_structure": "a calculated one from the Materials Project", "slab": {"atoms": 48, "thickness_A": 14.0, "surface_cell": {"a": 7.01, "b": 7.01, "gamma": 90.0}}}, "values": {"surface_energy_J_per_m2": 1.68, "work_function_eV": 3.41, "tensile_surface_stress_averaged_over_directions_N_per_m": 0.6, "outer_atoms_move_out_from_slab_middle_A": {"Sc": -0.35}}, "ground_state": {"method": "r²SCAN", "program": "dft", "energy_above_hull_meV_per_atom": 0, "magnetic_order": "none"}, "notes_on_the_results": {"notes": ["Another cut of this face gives 1.74 J/m², as the mean of its two sides."]}, "run_times": {"this_property": ["The learned potential PET-OMat, first guess at the structure, which DFT may not use (6 atoms): 12 s on 4 vCPUs (AMD EPYC).", "The learned potential PET-OMat, screening and relaxations of candidate slabs, 3 runs (at most 112 atoms): from 34 s (1 face) to 1.7 min (7 faces) on 16 vCPUs, summing to 2.8 min.", "r²SCAN relaxation in a fixed cell, 6 runs (cell with vacuum, 4 steps): from 23 s (24 atoms, 64 k-points) to 63 s (30 atoms, 48 k-points) on 16 vCPUs, summing to 4.6 min.", "r²SCAN single point, 7 runs: from 29 s (24 atoms, 121 k-points, cell with vacuum) to 70 s (30 atoms, 88 k-points, cell with vacuum) on 16 vCPUs (AMD EPYC), summing to 5.5 min.", "r²SCAN single point, 3 runs (6 atoms): from 72 s (2,057 k-points) to 2.6 min (2,376 k-points) on 4 vCPUs (AMD EPYC), summing to 5.2 min.", "Together these used 3.8 vCPU-hours.", "These runs were for 6 cuts of its faces together."]}}